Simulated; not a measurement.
{"conductor": "Os (hcp)", "space_group": "P6_3/mmc (194)", "shape": "a free-standing (10-10) film with both faces ending in Os that, as cut, lies 0.79 Å above the next layer", "atoms_in_the_bare_cut's_repeat": "Os16", "nominal_thickness_nm_at_r²SCAN's_lattice": 1.9, "series": ["The (10-10) films of Os (hcp) with both faces ending in Os that, as cut, lies 0.79 Å above the next layer", "Conductors' bare films of about 1.8 nm in thickness"], "about": "The ballistic conductance counts the channels that are open along the current, with the atoms at rest. It's the most that this perfect periodic structure could pass, with ideal contacts, and isn't a resistivity: a real line conducts far less once it's longer than a mean free path, and roughness can scatter its surface's states most.", "method": "Plane-wave PAW DFT in VASP, in r²SCAN, PBEsol, RPBE and PBEsol+SOC, at 450 eV, with the datasets Os, about 15 Å of vacuum and no dipole correction. The structure is r²SCAN's, and in PBEsol and RPBE it's scaled evenly to that method's own bulk volume, without being relaxed again. PBEsol+SOC adds spin–orbit coupling to PBEsol's converged potential, without further self-consistency. The self-consistent run, which gives the work function, has a Gaussian smearing of 0.06 eV, and k-points that span 60 Å or more. In its fixed potential we took the bands and their slopes at 187 k-points in r²SCAN. Our own script then continued each level linearly across its cell of that mesh, found the chemical potential at 300 K, and averaged the number of open channels over the electrons' energies. The bulk's values are calculated likewise, along the same direction. The nominal thickness is that of a layer that holds the conductor's atoms at the bulk's mean volume for an atom. The excess energy is at 0 K, over as much of the bulk crystal as its atoms make. 1 fΩ m² is 10⁻¹⁵ Ω m², and one quantum is 77.5 µS.", "structure_found_by": "It's a flat cut through the crystal. It keeps r²SCAN's bulk lattice along its plane, in the shortest repeat. PBEsol relaxed all its atoms, both as cut and from a shaken start with no symmetry. The shaken one ended no lower, to within 6 meV, so r²SCAN then relaxed the other. Longer repeats and other packings weren't searched, so it needn't be the lowest form, and a real film might reconstruct or break up. r²SCAN's relaxation has 0.1 eV of smearing, and k-points that span 40 Å or more. With those it also tried a start with parallel moments and one with mixed signs. The cell is 0.022 eV lower with moments, so it was relaxed again with them, and the other methods start from those. Each method's final run also started from larger moments, whose state is taken, with no further relaxation, if it's over 3 meV lower. Another magnetic order may be lower still.", "tests": "Our sums gave free electrons' exact conductance within 1% in one, two and three dimensions, but they can miscount at a node or a small gap, usually upwards, unless the mesh there is very fine. Several metals' bulk conductances are within about 1% of those that a second code, our DFT code, gave by another method, and CoSi's and CuAl2's within 3%. A finer mesh moved most tested bulks' by at most about 1%. In seven films, of Cu, Ru, Mo, NiAl, MoP, CoSi and NbAs, a cutoff of 600 eV, 5 Å more vacuum, denser k-points or a finer mesh for the bands moved r²SCAN's conductance by at most 1.1%, its excess energy by 0.4% and its work function by 0.03 eV (0.7%). ", "lab_check": "The conductance hasn't been checked against measurements. The work functions missed our check, on 24 clean faces of ten elements, in films of 1.5 nm or more, against Derry, Kern and Worth's recommended values (as arXiv:1902.07811 quotes them). On average r²SCAN's were 0.28 eV (5.9%) off, PBEsol's 0.20 eV (4.2%) and RPBE's 0.41 eV (8.7%), mostly too low, where our mark was 5%. Their changes between faces were 38 to 43% off, against a mark of 35%, though about 89% had the right sign.", "doubts": ["Some of these results are doubtful; see the notes after them."], "results": {"r²SCAN": {"ballistic_conductance_along": {"[1-210]": {"in_quanta_of_2e2_over_h_per_nm_of_width": 29.3, "per_area_of_the_cross_section_per_fOhm_m2": 1.2, "the_bulk's_per_fOhm_m2": 1.17, "over_the_bulk's": 1.02, "quanta_with_the_chemical_potential_shifted_by_eV": {"-0.2": 27.6, "-0.1": 28.9, "+0.1": 28.6, "+0.2": 28.7}, "percent_in_the_up_spin": 51, "conductivity_over_the_bulk's_if_all_states_had_one_lifetime": 0.846}, "[0001]": {"in_quanta_of_2e2_over_h_per_nm_of_width": 24.3, "per_area_of_the_cross_section_per_fOhm_m2": 0.994, "the_bulk's_per_fOhm_m2": 1.44, "over_the_bulk's": 0.691, "quanta_with_the_chemical_potential_shifted_by_eV": {"-0.2": 26.4, "-0.1": 25.2, "+0.1": 23.6, "+0.2": 22.8}, "percent_in_the_up_spin": 52, "conductivity_over_the_bulk's_if_all_states_had_one_lifetime": 0.484}}, "density_of_states_at_the_chemical_potential_per_eV_and_atom_of_the_conductor": 0.746, "the_bulk's_density_of_states": 0.577, "work_function_eV": 5.12, "excess_energy_eV_per_atom": 0.337, "excess_energy_per_nominal_surface_J_m2": 3.65, "moments_in_the_atoms'_spheres_muB": {"least": -0.06, "most": 0.36, "sum": 0.66}}, "PBEsol": {"lengths_scaled_by": 0.9967, "ballistic_conductance_along": {"[1-210]": {"in_quanta_of_2e2_over_h_per_nm_of_width": 28.0, "per_area_of_the_cross_section_per_fOhm_m2": 1.15, "the_bulk's_per_fOhm_m2": 1.19, "over_the_bulk's": 0.964, "quanta_with_the_chemical_potential_shifted_by_eV": {"-0.2": 28.3, "-0.1": 29.1, "+0.1": 29.1, "+0.2": 29.7}, "conductivity_over_the_bulk's_if_all_states_had_one_lifetime": 0.786}, "[0001]": {"in_quanta_of_2e2_over_h_per_nm_of_width": 22.9, "per_area_of_the_cross_section_per_fOhm_m2": 0.938, "the_bulk's_per_fOhm_m2": 1.45, "over_the_bulk's": 0.649, "quanta_with_the_chemical_potential_shifted_by_eV": {"-0.2": 25.9, "-0.1": 24.3, "+0.1": 25.2, "+0.2": 25.3}, "conductivity_over_the_bulk's_if_all_states_had_one_lifetime": 0.45}}, "density_of_states_at_the_chemical_potential_per_eV_and_atom_of_the_conductor": 0.821, "the_bulk's_density_of_states": 0.59, "work_function_eV": 5.21, "excess_energy_eV_per_atom": 0.353, "excess_energy_per_nominal_surface_J_m2": 3.85, "moments_in_the_atoms'_spheres_muB": "none"}, "RPBE": {"lengths_scaled_by": 1.0085, "ballistic_conductance_along": {"[1-210]": {"in_quanta_of_2e2_over_h_per_nm_of_width": 27.9, "per_area_of_the_cross_section_per_fOhm_m2": 1.13, "the_bulk's_per_fOhm_m2": 1.17, "over_the_bulk's": 0.966, "quanta_with_the_chemical_potential_shifted_by_eV": {"-0.2": 27.1, "-0.1": 28.6, "+0.1": 28.2, "+0.2": 29.5}, "percent_in_the_up_spin": 51, "conductivity_over_the_bulk's_if_all_states_had_one_lifetime": 0.78}, "[0001]": {"in_quanta_of_2e2_over_h_per_nm_of_width": 23.0, "per_area_of_the_cross_section_per_fOhm_m2": 0.932, "the_bulk's_per_fOhm_m2": 1.41, "over_the_bulk's": 0.659, "quanta_with_the_chemical_potential_shifted_by_eV": {"-0.2": 25.7, "-0.1": 24.5, "+0.1": 23.7, "+0.2": 25.0}, "percent_in_the_up_spin": 52, "conductivity_over_the_bulk's_if_all_states_had_one_lifetime": 0.455}}, "density_of_states_at_the_chemical_potential_per_eV_and_atom_of_the_conductor": 0.848, "the_bulk's_density_of_states": 0.629, "work_function_eV": 4.94, "excess_energy_eV_per_atom": 0.3, "excess_energy_per_nominal_surface_J_m2": 3.19, "moments_in_the_atoms'_spheres_muB": {"least": -0.01, "most": 0.14, "sum": 0.28}}, "PBEsol+SOC": {"lengths_scaled_by": 0.9967, "ballistic_conductance_along": {"[1-210]": {"in_quanta_of_2e2_over_h_per_nm_of_width": 26.6, "per_area_of_the_cross_section_per_fOhm_m2": 1.09, "the_bulk's_per_fOhm_m2": 1.13, "over_the_bulk's": 0.964, "quanta_with_the_chemical_potential_shifted_by_eV": {"-0.2": 25.8, "-0.1": 25.9, "+0.1": 27.2, "+0.2": 27.8}, "conductivity_over_the_bulk's_if_all_states_had_one_lifetime": 0.725}, "[0001]": {"in_quanta_of_2e2_over_h_per_nm_of_width": 21.0, "per_area_of_the_cross_section_per_fOhm_m2": 0.859, "the_bulk's_per_fOhm_m2": 1.39, "over_the_bulk's": 0.617, "quanta_with_the_chemical_potential_shifted_by_eV": {"-0.2": 23.0, "-0.1": 21.0, "+0.1": 22.7, "+0.2": 22.0}, "conductivity_over_the_bulk's_if_all_states_had_one_lifetime": 0.404}}, "density_of_states_at_the_chemical_potential_per_eV_and_atom_of_the_conductor": 0.848, "the_bulk's_density_of_states": 0.603}}, "agreement_on_the_conductance_per_area": {"[1-210]": {"range_across_methods_as_percent_of_their_mean": 9, "it_is": "within 3% of the bulk's in at least one method"}, "[0001]": {"range_across_methods_as_percent_of_their_mean": 14, "it_is": "below the bulk's in every method"}}, "inside_the_film": {"about": "In r²SCAN. The shares of the conductance along [1-210] weigh each state by its projections on the atoms' spheres, which favour d orbitals.", "layers": 16, "spacings_of_the_top_layers_in_the_bulk_and_here_A": [[0.791, 0.661], [1.582, 1.585], [0.791, 0.778]], "percent_of_the_conductance_by_layer_from_the_top": [["Os", 9.3], ["Os", 7.1], ["Os", 6.7], ["Os", 5.6], ["Os", 5.2], ["Os", 5.9], ["Os", 5.3], ["Os", 4.8], ["Os", 4.8], ["Os", 5.3], ["Os", 5.9], ["Os", 5.2], ["Os", 5.6], ["Os", 6.7], ["Os", 7.1], ["Os", 9.3]]}, "structure_in_r²SCAN": {"repeat_A": [[2.7405, 0.0, 0.0], [0.0, 4.3192, 0.0]], "currents'_directions": {"[1-210]": [1.0, 0.0, 0.0], "[0001]": [0.0, 1.0, 0.0]}, "atoms_A": [["Os", 0.0, 3.239, 7.623], ["Os", 1.37, 1.08, 8.283], ["Os", 1.37, 3.239, 9.868], ["Os", 0.0, 1.08, 10.646], ["Os", 0.0, 3.239, 12.249], ["Os", 1.37, 1.08, 13.037], ["Os", 1.37, 3.239, 14.62], ["Os", 0.0, 1.08, 15.41], ["Os", 0.0, 3.239, 16.99], ["Os", 1.37, 1.08, 17.78], ["Os", 1.37, 3.239, 19.363], ["Os", 0.0, 1.08, 20.151], ["Os", 0.0, 3.239, 21.754], ["Os", 1.37, 1.08, 22.532], ["Os", 1.37, 3.239, 24.117], ["Os", 0.0, 1.08, 24.777]], "their_moments_muB": [0.41, -0.05, 0.04, 0.02, 0.0, 0.02, 0.01, 0.0, 0.0, 0.01, 0.02, 0.0, 0.02, 0.04, -0.05, 0.41]}, "notes_on_the_results": {"doubts": ["It has moments in r²SCAN, unlike the bulk in these runs. r²SCAN tends to overestimate a metal's moments, so they may be too large or spurious.", "The methods differ by over half on the largest moment, which is part of their spread."]}, "run_times": ["r²SCAN relaxation of a bulk crystal, in VASP, 2 runs (2 atoms): 18 to 80 s each on 16 vCPUs (AMD EPYC, Intel Xeon).", "r²SCAN bands of a bulk crystal, in VASP (2 atoms): 145 s on 16 vCPUs (AMD EPYC).", "PBEsol relaxation of a bulk crystal, in VASP, 2 runs (2 atoms): 9 to 31 s each on 16 vCPUs (AMD EPYC, Intel Xeon).", "PBEsol bands of a bulk crystal, in VASP (2 atoms): 44 s on 16 vCPUs (Intel Xeon).", "RPBE relaxation of a bulk crystal, in VASP, 2 runs (2 atoms): 13 to 30 s each on 16 vCPUs (AMD EPYC, Intel Xeon).", "RPBE bands of a bulk crystal, in VASP (2 atoms): 77 s on 16 vCPUs (AMD EPYC).", "PBEsol bands with spin–orbit coupling of a bulk crystal, in VASP (2 atoms): 180 s on 16 vCPUs (Intel Xeon).", "PBEsol relaxation of a film, in VASP, 2 runs (16 atoms): 450 to 857 s each on 16 vCPUs (AMD EPYC, Intel Xeon).", "r²SCAN relaxation of a film, in VASP, 2 runs (16 atoms): 1,210 to 3,665 s each on 16 vCPUs (AMD EPYC, Intel Xeon).", "r²SCAN single point of a film, in VASP, 3 runs (16 atoms): 2,140 to 5,728 s each on 16 vCPUs (AMD EPYC, Intel Xeon).", "r²SCAN bands of a film, in VASP (16 atoms): 3,716 s on 16 vCPUs (AMD EPYC).", "r²SCAN single point of a bulk crystal, in VASP (2 atoms): 91 s on 16 vCPUs (AMD EPYC).", "PBEsol bands of a film, in VASP (16 atoms): 2,452 s on 16 vCPUs (Intel Xeon).", "PBEsol single point of a film, in VASP (16 atoms): 1,941 s on 16 vCPUs (Intel Xeon).", "PBEsol single point of a bulk crystal, in VASP (2 atoms): 35 s on 16 vCPUs (Intel Xeon).", "RPBE bands of a film, in VASP (16 atoms): 1,919 s on 16 vCPUs (Intel Xeon).", "RPBE single point of a film, in VASP (16 atoms): 750 s on 16 vCPUs (AMD EPYC).", "RPBE single point of a bulk crystal, in VASP (2 atoms): 29 s on 16 vCPUs (Intel Xeon).", "PBEsol bands with spin–orbit coupling of a film, in VASP (16 atoms): 4,784 s on 16 vCPUs (Intel Xeon)."]}